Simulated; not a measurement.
{"subject": "A step of wet etching: the Si–Si bond of Si(SiH₃)(CH₃)(OH)–SiH₃, attacked in water by HF₂⁻, with 3 further water molecules", "context": "The cluster is a free molecule that stands for one site of silicon with carbon, with no lattice to hold it. The etchant is met in buffered and dilute HF. Clusters and etchants are crossed systematically, so this needn't be a workable etch, and one step's rate isn't a film's etch rate.", "cluster_smiles": "C[Si:1](O)([SiH3])[SiH3:2]", "etchant_smiles": "[F-:3].F", "numbered_atoms": "1 is the centre, 2 leaves it, and 3 or an atom like it attacks. Protons on N, O, S and halogens are free to move, so the names are of the starting forms.", "total_charge": -1, "method": {"search": "A learned potential (OrbMol-v2), with a correction for the solvent that we fitted to DFT, searched at random for the complexes, intermediates and saddles, with protons passing directly or by way of the other molecules. It kept only paths on which the named etchant breaks the named bond, though a water may bind the centre too, and which leave the cluster's other bonds whole. So an attack by another of the molecules, on another bond or on a capping group may be faster. Most of that search ran on a quicker network that we taught to copy the potential, which then refined the lowest. All structures are closed shells, so no path by way of radicals, or of the solid's own electrons and holes, was searched.", "structures_and_vibrations": "B3LYP-D4 in PySCF, in a C-PCM continuum of water with SMD's radii (but at least 2 Å for metals), then converged the lowest candidates, followed each saddle downhill to both its ends by relaxations in short steps, and gave the vibrations, by differences of its forces. Its basis is def2-SVP on H to F, and def2-TZVP on heavier atoms without the main groups' f functions, with diffuse functions on N, chalcogens and halogens. Every structure, vibration and energy here is from DFT or beyond. ", "energies": "Final energies are single points by PySCF, in the def2-TZVPD basis with density fitting, in SMD's continuum of water at 25 °C, with SMD18's radii for Br and I and at least 2 Å for each metal. Elements past Kr have def2's scalar-relativistic core potentials, and there is no other relativity, no spin–orbit coupling and no counterpoise correction. The second continuum is C-PCM, with 1.2 times the van der Waals radii (1.32 Å for H, and at least 2.4 Å for metals) and no surface tensions. The values in a vacuum are on the same structures. There most ions with two or more negative charges don't bind their last electrons, which only the basis holds in. CCSD(T) is a composite estimate of its basis limit in a vacuum, with ωB97M-V's solvation energy added: Hartree–Fock in quadruple zeta, MP2's correlation extrapolated from triple and quadruple zeta (both by PySCF), and Psi4's DLPNO-CCSD(T) less its local MP2 in triple zeta, with its normal cut-offs, but for a tight one on pairs and looser ones on triples. The bases are jun-cc-pV(n+d)Z for H, B to F and Al to Cl, cc-pwCVnZ for the d block, and aug-cc-pwCVnZ less its highest diffuse shell for the heavier p block, with core potentials from Cu on. The d block's outer cores and the heavier p block's d shells are correlated, and other cores are frozen. On 14 small reactions of ours, the local approximation was 0.014 eV (0.6% of their mean size) from canonical CCSD(T) on average, and at most 0.04 eV (3%), and bound every complex a little too weakly.", "charges_and_bond_orders": "Charges, Wiberg's bond orders (both in intrinsic atomic orbitals) and frontier levels are ωB97M-V's in SMD. Atoms are numbered by their lines in that point's own structure, and angles are in degrees.", "free_energies": "A free energy adds to each method's energy the zero-point and thermal terms of a rigid rotor and harmonic oscillator, with Grimme's free-rotor entropy for soft modes, at 1 mol/L. Each state is the lowest arrangement that was found for it, with no symmetry number or entropy of conformers, so values are for one bond. Changes of conformer and of hydrogen bonds, the moves of protons away from an intermediate's centre or within the reactants' and products' complexes, and a metal's uptake of water are all taken to be fast.", "barriers_and_rates": "The barrier is the largest rise in free energy along the path, from the separate reactants, their complex, or any intermediate that is reached before that rise's top. B3LYP-D4, with estimated thermal terms, judges which minima off the path are so reached. But where such a minimum seemed deep enough to raise the barrier, and its way in lay within about 30 kJ/mol of that top, ωB97M-V at 25 °C settles it for all methods. Every method's barrier is along the path that is lowest by ωB97M-V, which needn't be its own lowest. Rates are Eyring's, with no tunnelling or recrossing. The continuum is that of pure water at 25 °C at every temperature, which is a rough stand-in for a hot or concentrated bath, and its own entropy is counted in the energy. Bringing molecules together costs a gas's entropy here, so a barrier from the separate reactants probably grows too fast with temperature, by roughly 15 kJ/mol in 100 K, and these rates give no reliable activation energy."}, "known_errors": "These calculations missed their check against measurements, in every method. On 31 measured rates of molecules in water, ωB97M-V's barriers are 13 kJ/mol (17%) off on average, which is over a hundredfold in rate. It orders 49 of 53 clearly different pairs of molecules' rates rightly, but its differences are about as far off as the measured ones are large. Against 19 etch rates of Si, Ge and their compounds, each taken as one site's barrier, it's 27 kJ/mol (30%) off, and orders only 16 of 21 clear pairs rightly, so it doesn't predict selectivities. Its 22 activation energies are 30 kJ/mol (51%) too low on average. No molecule tested an oxidation, fluoride's attack on Si, or any bond of Si or Ge but Si–O, and nothing tested HfO₂, ZrO₂, a low-k film or any III–V compound but AlN. For Si–Si and Si–H bonds, ωB97M-V's barriers are 4 kJ/mol (5%) off on average against five etch rates of silicon, in baths with no oxidant. In our own tests, three new searches in place of the one, with an earlier and less thorough way of following them up, moved 102 barriers by 4 kJ/mol (6%) on average, 13 of them by over 10, and by at most 26. Converging and vibrating the structures again in a triple-zeta basis on every atom moved 21 smaller cases' barriers by 1.2 kJ/mol (1.4%) on average, and by at most 4. The forces leave out the grid's response. Adding it, on a finer grid, moved 34 structures' free energies by 0.3 kJ/mol on average (0.4% of a typical barrier), and by at most 3.", "separate_reactants": {"about": "The zero of every level is the cluster alone at 1 mol/L, and the etchant together with its waters at 1 mol/L, each in the continuum. The etchant's waters are arranged as in a further search, for forms with fewer hydrogen bonds, whose softer vibrations lower the free energy. ", "cluster": {"centre": "Si2", "centre's_charge": 0.92, "centre's_neighbours": [{"atoms": "Si2–Si5", "group": "SiH₃, which leaves", "length_ang": 2.357, "bond_order": 0.94, "charge": 0.33}, {"atoms": "Si2–C1", "group": "CH₃", "length_ang": 1.865, "bond_order": 0.89, "charge": -0.88, "angle_from_the_leaving_atom": 111}, {"atoms": "Si2–O3", "group": "OH", "length_ang": 1.68, "bond_order": 0.73, "charge": -0.91, "hydrogen_bonds_accepted": 0, "angle_from_the_leaving_atom": 110}, {"atoms": "Si2–Si4", "group": "SiH₃", "length_ang": 2.357, "bond_order": 0.94, "charge": 0.33, "angle_from_the_leaving_atom": 109}], "highest_filled_eV": -9.05, "lowest_empty_eV": 0.894}, "etchant_with_its_waters": {"molecules": "HF₂⁻ + 3 H₂O", "highest_filled_eV": -11.33, "imaginary_modes_counted_as_real_per_cm": ["52i"]}}, "mechanism": "associative: the centre takes a new group, and the bond breaks afterwards", "lowest_path_found": [{"point": "the reactants' complex", "molecules": "Si₃CH₁₀O + HF₂⁻ + 3 H₂O", "free_energy_at_25_C_kJ_per_mol": {"ωB97M-V": 28.0, "PBE0-D3(BJ)": 24.1, "r²SCAN-D4": 19.6, "LC-ωPBE-D3(BJ)": 32.2, "CCSD(T)": 32.0, "ωB97M-V in C-PCM": 25.5}, "energy_without_thermal_terms_by_ωB97M-V_kJ_per_mol": -43.7, "centre": "Si2", "centre's_charge": 0.91, "centre's_neighbours": [{"atoms": "Si2–Si5", "group": "SiH₃, which leaves", "length_ang": 2.358, "bond_order": 0.94, "charge": 0.31}, {"atoms": "Si2–C1", "group": "CH₃", "length_ang": 1.866, "bond_order": 0.89, "charge": -0.88, "angle_from_the_leaving_atom": 110}, {"atoms": "Si2–O3", "group": "OH", "length_ang": 1.671, "bond_order": 0.74, "charge": -0.9, "hydrogen_bonds_accepted": 1, "angle_from_the_leaving_atom": 111}, {"atoms": "Si2–Si4", "group": "SiH₃", "length_ang": 2.357, "bond_order": 0.94, "charge": 0.33, "angle_from_the_leaving_atom": 109}]}, {"point": "saddle 1", "what": "Between the two ends of its descents, Si2–F7 forms.", "unstable_mode_per_cm": "114i", "that_mode_mostly_changes": ["Si2–F7"], "free_energy_at_25_C_kJ_per_mol": {"ωB97M-V": 68.7, "PBE0-D3(BJ)": 71.4, "r²SCAN-D4": 65.4, "LC-ωPBE-D3(BJ)": 77.2, "CCSD(T)": 80.2, "ωB97M-V in C-PCM": 61.4}, "energy_without_thermal_terms_by_ωB97M-V_kJ_per_mol": -5.3, "centre": "Si2", "centre's_charge": 1.0, "centre's_neighbours": [{"atoms": "Si2–Si5", "group": "SiH₃, which leaves", "length_ang": 2.348, "bond_order": 0.93, "charge": 0.34}, {"atoms": "Si2–C1", "group": "CH₃", "length_ang": 1.88, "bond_order": 0.84, "charge": -0.88, "angle_from_the_leaving_atom": 118}, {"atoms": "Si2–O3", "group": "OH", "length_ang": 1.707, "bond_order": 0.69, "charge": -0.86, "hydrogen_bonds_accepted": 1, "angle_from_the_leaving_atom": 119}, {"atoms": "Si2–Si4", "group": "SiH₃", "length_ang": 2.408, "bond_order": 0.85, "charge": 0.22, "angle_from_the_leaving_atom": 100}, {"atoms": "Si2–F7", "group": "F", "length_ang": 2.103, "bond_order": 0.22, "charge": -0.69, "hydrogen_bonds_accepted": 1, "angle_from_the_leaving_atom": 78}]}, {"point": "intermediate 1", "what": "an adduct", "molecules": "Si₃CH₁₀OF⁻ + HF + 3 H₂O", "free_energy_at_25_C_kJ_per_mol": {"ωB97M-V": 55.9, "PBE0-D3(BJ)": 61.9, "r²SCAN-D4": 54.8, "LC-ωPBE-D3(BJ)": 63.4, "CCSD(T)": 68.2, "ωB97M-V in C-PCM": 47.5}, "energy_without_thermal_terms_by_ωB97M-V_kJ_per_mol": -15.4, "centre": "Si2", "centre's_charge": 0.95, "centre's_neighbours": [{"atoms": "Si2–Si5", "group": "SiH₃, which leaves", "length_ang": 2.354, "bond_order": 0.94, "charge": 0.33}, {"atoms": "Si2–C1", "group": "CH₃", "length_ang": 1.888, "bond_order": 0.86, "charge": -0.86, "angle_from_the_leaving_atom": 120}, {"atoms": "Si2–O3", "group": "OH", "length_ang": 1.925, "bond_order": 0.41, "charge": -0.8, "hydrogen_bonds_accepted": 2, "angle_from_the_leaving_atom": 89}, {"atoms": "Si2–Si4", "group": "SiH₃", "length_ang": 2.355, "bond_order": 0.94, "charge": 0.32, "angle_from_the_leaving_atom": 122}, {"atoms": "Si2–F7", "group": "F", "length_ang": 1.812, "bond_order": 0.39, "charge": -0.69, "hydrogen_bonds_accepted": 0, "angle_from_the_leaving_atom": 86}]}, {"point": "saddle 2", "what": "Between the two ends of its descents, Si2–Si5 breaks.", "unstable_mode_per_cm": "77i", "that_mode_mostly_changes": ["Si2–Si5"], "free_energy_at_25_C_kJ_per_mol": {"ωB97M-V": 73.1, "PBE0-D3(BJ)": 77.4, "r²SCAN-D4": 72.8, "LC-ωPBE-D3(BJ)": 96.8, "CCSD(T)": 86.3, "ωB97M-V in C-PCM": 69.4}, "energy_without_thermal_terms_by_ωB97M-V_kJ_per_mol": 1.3, "centre": "Si2", "centre's_charge": 1.38, "centre's_neighbours": [{"atoms": "Si2–Si5", "group": "SiH₃, which leaves", "length_ang": 3.226, "bond_order": 0.21, "charge": -0.23}, {"atoms": "Si2–C1", "group": "CH₃", "length_ang": 1.863, "bond_order": 0.83, "charge": -0.91, "angle_from_the_leaving_atom": 82}, {"atoms": "Si2–O3", "group": "OH", "length_ang": 1.682, "bond_order": 0.7, "charge": -0.87, "hydrogen_bonds_accepted": 1, "angle_from_the_leaving_atom": 81}, {"atoms": "Si2–Si4", "group": "SiH₃", "length_ang": 2.334, "bond_order": 0.94, "charge": 0.32, "angle_from_the_leaving_atom": 75}, {"atoms": "Si2–F6", "group": "F", "length_ang": 1.666, "bond_order": 0.55, "charge": -0.62, "hydrogen_bonds_accepted": 0, "angle_from_the_leaving_atom": 176}]}, {"point": "intermediate 2", "what": "an intermediate with the bond broken and a new group on the centre", "molecules": "Si₂CH₇OF + SiH₃⁻ + HF + 3 H₂O", "free_energy_at_25_C_kJ_per_mol": {"ωB97M-V": 55.2, "PBE0-D3(BJ)": 58.2, "r²SCAN-D4": 49.6, "LC-ωPBE-D3(BJ)": 78.8, "CCSD(T)": 66.9, "ωB97M-V in C-PCM": 50.2}, "energy_without_thermal_terms_by_ωB97M-V_kJ_per_mol": -11.1, "centre": "Si2", "centre's_charge": 1.46, "centre's_neighbours": [{"atoms": "Si2–Si5", "group": "SiH₃, which leaves", "length_ang": 4.136, "bond_order": 0, "charge": -0.24}, {"atoms": "Si2–C1", "group": "CH₃", "length_ang": 1.847, "bond_order": 0.85, "charge": -0.92, "angle_from_the_leaving_atom": 147}, {"atoms": "Si2–O3", "group": "OH", "length_ang": 1.646, "bond_order": 0.78, "charge": -0.9, "hydrogen_bonds_accepted": 1, "angle_from_the_leaving_atom": 46}, {"atoms": "Si2–Si4", "group": "SiH₃", "length_ang": 2.353, "bond_order": 0.92, "charge": 0.29, "angle_from_the_leaving_atom": 69}, {"atoms": "Si2–F6", "group": "F", "length_ang": 1.643, "bond_order": 0.6, "charge": -0.6, "hydrogen_bonds_accepted": 0, "angle_from_the_leaving_atom": 102}], "imaginary_modes_counted_as_real_per_cm": ["11i"]}, {"point": "saddle 3", "what": "Between the two ends of its descents, H14 moves from O3 to Si5, H21 moves from F7 to O10 and H27 moves from O10 to O3.", "unstable_mode_per_cm": "963i", "that_mode_mostly_changes": ["O3–H14", "Si5–H14"], "free_energy_at_25_C_kJ_per_mol": {"ωB97M-V": 59.9, "PBE0-D3(BJ)": 60.0, "r²SCAN-D4": 44.5, "LC-ωPBE-D3(BJ)": 81.4, "CCSD(T)": 71.1, "ωB97M-V in C-PCM": 54.4}, "energy_without_thermal_terms_by_ωB97M-V_kJ_per_mol": 1.9, "centre": "Si2", "centre's_charge": 1.44, "centre's_neighbours": [{"atoms": "Si2–Si5", "group": "SiH₃, which leaves", "length_ang": 4.096, "bond_order": 0, "charge": -0.06}, {"atoms": "Si2–C1", "group": "CH₃", "length_ang": 1.852, "bond_order": 0.85, "charge": -0.92, "angle_from_the_leaving_atom": 153}, {"atoms": "Si2–O3", "group": "OH", "length_ang": 1.624, "bond_order": 0.86, "charge": -0.94, "hydrogen_bonds_accepted": 1, "angle_from_the_leaving_atom": 42}, {"atoms": "Si2–Si4", "group": "SiH₃", "length_ang": 2.355, "bond_order": 0.92, "charge": 0.3, "angle_from_the_leaving_atom": 82}, {"atoms": "Si2–F6", "group": "F", "length_ang": 1.661, "bond_order": 0.56, "charge": -0.59, "hydrogen_bonds_accepted": 1, "angle_from_the_leaving_atom": 89}], "other_changing_bonds": [{"atoms": "O3–H14", "length_ang": 1.177, "bond_order": 0.45}, {"atoms": "Si5–H14", "length_ang": 1.905, "bond_order": 0.47}, {"atoms": "F7–H21", "length_ang": 1.057, "bond_order": 0.5}, {"atoms": "O10–H21", "length_ang": 1.327, "bond_order": 0.33}]}, {"point": "the products' complex", "molecules": "Si₂CH₇OF + SiH₄ + F⁻ + 3 H₂O", "free_energy_at_25_C_kJ_per_mol": {"ωB97M-V": -94.7, "PBE0-D3(BJ)": -69.7, "r²SCAN-D4": -87.3, "LC-ωPBE-D3(BJ)": -77.1, "CCSD(T)": -87.6, "ωB97M-V in C-PCM": -87.4}, "energy_without_thermal_terms_by_ωB97M-V_kJ_per_mol": -152.7, "centre": "Si2", "centre's_charge": 1.46, "centre's_neighbours": [{"atoms": "Si2–Si5", "group": "SiH₄, which leaves", "length_ang": 4.091, "bond_order": 0, "charge": 0.57}, {"atoms": "Si2–C1", "group": "CH₃", "length_ang": 1.847, "bond_order": 0.85, "charge": -0.92}, {"atoms": "Si2–O3", "group": "OH", "length_ang": 1.631, "bond_order": 0.82, "charge": -0.92, "hydrogen_bonds_accepted": 0}, {"atoms": "Si2–Si4", "group": "SiH₃", "length_ang": 2.355, "bond_order": 0.91, "charge": 0.29}, {"atoms": "Si2–F6", "group": "F", "length_ang": 1.653, "bond_order": 0.58, "charge": -0.59, "hydrogen_bonds_accepted": 1}]}], "barrier": {"at_25_C_kJ_per_mol": {"ωB97M-V": 73.1, "PBE0-D3(BJ)": 77.4, "r²SCAN-D4": 72.8, "LC-ωPBE-D3(BJ)": 96.8, "CCSD(T)": 86.3, "ωB97M-V in C-PCM": 69.4}, "range_over_the_methods_kJ_per_mol": 27.4, "that_range_as_percent_of_ωB97M-V's_barrier": 37, "by_ωB97M-V_it_runs": "from the separate reactants to saddle 2", "its_parts_by_ωB97M-V_kJ_per_mol": {"energy_in_a_vacuum": -76.5, "the_continuum": 77.8, "zero_point_energy": 9.5, "thermal_enthalpy": -5.8, "minus_T_times_entropy": 68.1}, "the_same_rise_by_the_structures'_B3LYP-D4_kJ_per_mol": 98.3}, "rates": [{"celsius": 25, "barrier_by_ωB97M-V_kJ_per_mol": 73.1, "log10_of_the_rate_per_second_with_1_mol_per_L_of_etchant": {"ωB97M-V": 0.0, "PBE0-D3(BJ)": -0.8, "r²SCAN-D4": 0.0, "LC-ωPBE-D3(BJ)": -4.2, "CCSD(T)": -2.3, "ωB97M-V in C-PCM": 0.6}, "log10_of_the_dilute_rate_constant_from_the_separate_reactants_by_ωB97M-V_L_per_mol_s": 0.0}, {"celsius": 80, "barrier_by_ωB97M-V_kJ_per_mol": 85.2, "log10_of_the_rate_per_second_with_1_mol_per_L_of_etchant": {"ωB97M-V": 0.3, "PBE0-D3(BJ)": -0.4, "r²SCAN-D4": 0.3, "LC-ωPBE-D3(BJ)": -3.2, "CCSD(T)": -1.7, "ωB97M-V in C-PCM": 0.8}}], "net_reaction": {"about": "That bond's reaction with the neutral reagent, between separate molecules in the continuum with no explicit water, each at 1 mol/L but for water, which is pure. Against eight measured equilibria, ωB97M-V's net reactions are 28 kJ/mol (109%) too favourable for the four in which HF replaces a borate's OH, and 6 (47%) off on average for the rest. Against the NBS tables (Wagman et al., J. Phys. Chem. Ref. Data 11, Suppl. 2, 1982), ωB97M-V in SMD hydrates a lone HF 14 kJ/mol (43%) too weakly, and a water 4 kJ/mol (16%) too strongly, which by itself makes the side with HF too high.", "smiles": "C[Si](O)([SiH3])[SiH3] + F >> C[Si](O)(F)[SiH3] + [SiH4]", "free_energy_at_25_C_kJ_per_mol": {"ωB97M-V": -154.8, "PBE0-D3(BJ)": -130.3, "r²SCAN-D4": -148.6, "LC-ωPBE-D3(BJ)": -139.0, "CCSD(T)": -148.1, "ωB97M-V in C-PCM": -156.3}, "energy_without_thermal_terms_by_ωB97M-V_kJ_per_mol": -148.1}, "other_saddles_or_held_points": {"about": "These are the structures' own B3LYP-D4 energies, with no thermal terms, above the reactants' complex. None is on the paths above.", "list": [{"between": ["the reactants' complex", "an adduct"], "is_a_saddle": true, "energy_kJ_per_mol": 66.7, "changing_bonds_ang": ["Si–F 2.21", "O–H 1.29", "F–H 1.07"]}, {"between": ["intermediate 2", "an adduct"], "is_a_saddle": false, "energy_kJ_per_mol": 84.0, "changing_bonds_ang": ["Si–Si 3.82"]}, {"between": ["the reactants' complex", "intermediate 2"], "is_a_saddle": true, "energy_kJ_per_mol": 95.3, "changing_bonds_ang": ["Si–Si 2.81", "F–H 1.02", "O–H 1.40"]}]}, "starts_in_the_search": 8664, "series": ["Si(SiH₃)(OH)R–SiH₃, in which what changes is the group R on the centre", "Si(SiH₃)(CH₃)(OH)–SiH₃ with each etchant"], "structures_ang": {"the separate cluster": ["C -0.356 -0.721 1.821", "Si 0.372 -0.160 0.198", "O 2.010 -0.525 0.285", "Si 0.073 2.158 -0.106", "Si -0.616 -1.307 -1.609", "H -0.205 -1.803 1.962", "H -1.439 -0.517 1.843", "H 0.114 -0.187 2.663", "H 2.569 -0.293 -0.472", "H -1.375 2.488 -0.214", "H 0.743 2.626 -1.351", "H 0.638 2.932 1.035", "H -0.496 -2.783 -1.445", "H 0.031 -0.937 -2.898", "H -2.063 -0.971 -1.712"], "the reactants' complex": ["C -1.210 0.772 -2.676", "Si 0.199 0.333 -1.534", "O -0.090 1.130 -0.094", "Si 2.265 1.029 -2.429", "Si 0.279 -1.998 -1.189", "F 1.250 -1.307 2.720", "F 1.516 0.841 1.940", "O -0.569 1.974 3.370", "O -1.388 -1.917 2.473", "O -2.271 0.570 1.567", "H -2.172 0.447 -2.247", "H -1.251 1.861 -2.843", "H -1.081 0.276 -3.651", "H 0.565 1.031 0.649", "H 2.264 2.487 -2.736", "H 3.377 0.766 -1.474", "H 2.567 0.296 -3.690", "H 1.396 -2.380 -0.283", "H 0.488 -2.702 -2.486", "H -0.987 -2.509 -0.592", "H 1.390 -0.314 2.355", "H -1.276 1.547 2.839", "H 0.248 1.651 2.937", "H -1.473 -2.575 1.766", "H -0.421 -1.755 2.552", "H -2.021 -0.332 1.874", "H -1.595 0.777 0.884"], "saddle 1": ["C -0.510 -1.317 -0.401", "Si -0.169 0.419 -1.039", "O 0.867 1.431 -0.137", "Si 1.545 -0.093 -2.651", "Si -1.770 1.390 -2.456", "F -3.086 -1.044 3.433", "F -1.562 1.165 0.348", "O 1.040 -1.107 2.904", "O 2.832 0.145 1.251", "O -1.251 0.365 2.767", "H -0.736 -1.972 -1.261", "H -1.348 -1.369 0.309", "H 0.392 -1.721 0.086", "H 0.373 1.902 0.555", "H 2.783 -0.727 -2.089", "H 2.040 1.102 -3.408", "H 1.076 -1.044 -3.711", "H -1.821 2.867 -2.255", "H -1.482 1.182 -3.908", "H -3.149 0.868 -2.229", "H -2.301 -0.450 3.138", "H 1.722 -0.707 2.305", "H 0.847 -1.972 2.512", "H 2.176 0.634 0.693", "H 3.276 -0.461 0.638", "H -1.374 0.672 1.819", "H -0.408 -0.158 2.785"], "intermediate 1": ["C 0.462 -0.986 1.581", "Si 1.414 -0.215 0.144", "O -0.217 0.402 -0.672", "Si 2.223 1.984 0.385", "Si 1.868 -1.490 -1.782", "F -0.001 1.538 -2.735", "F 3.032 -0.776 0.734", "O -1.887 1.870 0.989", "O -3.479 -0.366 1.175", "O -2.134 -1.495 -0.933", "H -0.097 -1.871 1.234", "H -0.276 -0.277 1.989", "H 1.134 -1.301 2.392", "H -0.756 0.977 -0.077", "H 3.288 2.279 -0.619", "H 2.857 2.193 1.722", "H 1.197 3.057 0.231", "H 0.759 -1.609 -2.772", "H 3.041 -0.943 -2.527", "H 2.243 -2.885 -1.401", "H -0.103 1.022 -1.792", "H -1.465 2.025 1.848", "H -2.513 1.118 1.142", "H -3.065 -0.843 0.411", "H -4.400 -0.218 0.912", "H -1.383 -0.844 -0.893", "H -1.740 -2.346 -0.689"], "saddle 2": ["C 1.000 -0.656 -0.953", "Si 0.749 1.185 -1.099", "O -0.772 1.734 -0.638", "Si 2.512 2.641 -0.632", "Si 1.122 1.029 2.102", "F 0.523 1.363 -2.740", "F -2.402 -1.976 -2.018", "O -2.790 -0.124 -0.559", "O -1.154 -3.385 0.022", "O -1.979 -1.338 1.703", "H 0.687 -1.058 0.020", "H 0.422 -1.161 -1.743", "H 2.065 -0.900 -1.100", "H -2.114 0.583 -0.704", "H 3.183 3.146 -1.876", "H 2.022 3.841 0.095", "H 3.568 1.977 0.175", "H 2.277 0.046 2.235", "H 1.452 1.904 3.306", "H 0.066 0.158 2.793", "H -2.571 -1.138 -1.411", "H -2.551 -0.504 0.333", "H -0.778 1.910 0.320", "H -0.195 -3.356 -0.118", "H -1.535 -2.977 -0.784", "H -1.590 -2.100 1.210", "H -1.218 -0.844 2.061"], "intermediate 2": ["C 0.308 0.244 -3.045", "Si 0.760 1.254 -1.566", "O -0.603 1.621 -0.719", "Si 2.407 0.316 -0.172", "Si 0.002 2.162 2.397", "F 1.388 2.667 -2.123", "F -1.654 -2.362 -1.430", "O -2.387 -0.410 -0.266", "O -0.105 -3.125 0.733", "O -1.512 -1.203 2.162", "H -0.455 0.762 -3.650", "H 1.192 0.059 -3.675", "H -0.102 -0.727 -2.724", "H -1.799 0.352 -0.501", "H 3.471 -0.318 -1.000", "H 3.047 1.338 0.695", "H 1.811 -0.737 0.691", "H 1.308 2.736 2.930", "H -0.948 2.917 3.320", "H 0.037 0.859 3.203", "H -1.985 -1.486 -0.952", "H -2.142 -0.628 0.676", "H -0.444 1.877 0.275", "H 0.808 -2.832 0.590", "H -0.565 -2.932 -0.111", "H -0.926 -1.892 1.766", "H -0.911 -0.512 2.496"], "saddle 3": ["C 2.559 1.487 -0.662", "Si 1.161 0.339 -1.057", "O 0.857 -0.683 0.168", "Si 1.364 -0.795 -3.111", "Si -1.344 -2.798 -0.244", "F -0.172 1.309 -1.260", "F 0.255 2.504 2.564", "O -1.909 2.266 0.807", "O -2.489 -0.106 2.144", "O 0.191 0.121 2.611", "H 3.499 0.921 -0.557", "H 2.693 2.233 -1.463", "H 2.365 2.017 0.285", "H 0.052 -1.523 -0.009", "H 1.802 0.130 -4.192", "H 2.374 -1.884 -3.003", "H 0.070 -1.403 -3.520", "H -1.848 -3.093 -1.640", "H -1.213 -4.205 0.301", "H -2.658 -2.400 0.415", "H 0.260 1.447 2.601", "H -1.193 2.510 1.428", "H -1.428 1.974 0.012", "H -2.408 0.712 1.596", "H -2.580 -0.834 1.504", "H -0.784 -0.063 2.566", "H 0.522 -0.185 1.716"], "the products' complex": ["C -1.586 -1.500 -2.567", "Si -1.408 -0.784 -0.874", "O 0.048 -1.192 -0.264", "Si -1.875 1.520 -0.722", "Si 2.241 0.939 -1.539", "F -2.552 -1.496 0.083", "F 0.651 -0.504 2.103", "O 3.186 -1.255 2.080", "O -1.770 -1.153 3.005", "O 0.893 2.081 2.562", "H -0.848 -1.046 -3.247", "H -1.417 -2.590 -2.545", "H -2.593 -1.306 -2.969", "H 1.451 1.620 -0.489", "H -1.122 2.276 -1.756", "H -3.328 1.761 -0.937", "H -1.507 2.056 0.615", "H 3.210 1.908 -2.114", "H 1.346 0.460 -2.619", "H 2.992 -0.198 -0.954", "H 0.274 2.518 1.959", "H 0.307 -0.892 0.662", "H 3.475 -1.079 1.172", "H -0.855 -0.915 2.714", "H -2.231 -1.367 2.179", "H 0.785 1.115 2.368", "H 2.235 -0.978 2.094"]}, "run_times": ["search by a learned potential (OrbMol-v2) plus a model of solvation (27 atoms): 989 s on 32 vCPUs (AMD EPYC).", "convergence of saddles, with the descents to their ends, by B3LYP-D4 in C-PCM water, in PySCF, 7 runs (27 atoms): 528 to 1,184 s each on 8 vCPUs (AMD EPYC, Intel Xeon).", "relaxation of the lowest candidates by B3LYP-D4 in C-PCM water, in PySCF, 5 runs (27 atoms): 63 to 765 s each on 8 vCPUs (AMD EPYC, Intel Xeon).", "vibrations by B3LYP-D4 in C-PCM water, in PySCF, 8 runs (15 to 27 atoms): 103 to 977 s each on 16 vCPUs (AMD EPYC, Intel Xeon).", "def2-TZVPD single points in PySCF, in four functionals in SMD water, and in ωB97M-V also in C-PCM and a vacuum, 16 runs (2 to 27 atoms): 11 to 1,092 s each on 4 vCPUs (AMD EPYC, Intel Xeon).", "search by a learned potential (OrbMol-v2) plus a model of solvation, 3 runs (12 to 15 atoms): 21 to 333 s each on 16 vCPUs (AMD EPYC).", "relaxation of the lowest candidates by B3LYP-D4 in C-PCM water, in PySCF, 5 runs (2 to 15 atoms): 12 to 203 s each on 4 vCPUs (AMD EPYC).", "vibrations by B3LYP-D4 in C-PCM water, in PySCF, 4 runs (2 to 12 atoms): 7 to 194 s each on 4 vCPUs (AMD EPYC).", "search by a learned potential (OrbMol-v2) plus a model of solvation, 2 runs (2 to 5 atoms): 11 to 16 s each on 4 vCPUs (AMD EPYC)."]}